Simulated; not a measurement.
{"formula": "Ba2Cu5Zn5", "space_group": "Pmmm", "property": "electric field gradients and quadrupole couplings", "method": {"name": "r²SCAN", "program": "dft", "known_error": "In our tests on 74 crystals, 83 quadrupole couplings of various elements lay typically 10% from the measured ones, and within 25% four times in five, though small ones can be far off."}, "notes": ["The gradients are for atoms at rest. Vzz is the tensor's principal value of largest size. A coupling is the size of eQVzz/h, for the isotope's tabulated quadrupole moment Q (Stone, IAEA, INDC(NDS)-0833, 2021). A site's number counts its element's sites in the structure's order."], "caution": "Some of these results are doubtful; see the notes after them.", "structure": {"cell": {"a": 4.008, "b": 5.625, "c": 9.698}, "sites": [["Ba", "1a", 0, 0, 0], ["Ba", "1g", 0, 0.5, 0.5], ["Cu", "1d", 0.5, 0, 0.5], ["Cu", "2q", 0, 0, 0.3398], ["Cu", "2r", 0, 0.5, 0.1673], ["Zn", "1f", 0.5, 0.5, 0], ["Zn", "4v", 0.5, 0.2461, 0.254]], "relaxed_in": "r²SCAN", "starting_structure": "a calculated one from the Alexandria database"}, "values": {"sites": {"Ba1": {"Vzz_1e21_V_per_m2": 14.3, "asymmetry": 0.06, "isotope": "137Ba", "quadrupole_coupling_size_MHz": 81.5, "highest_NQR_line_MHz": 40.8}, "Ba2": {"Vzz_1e21_V_per_m2": 14.1, "asymmetry": 0.07, "isotope": "137Ba", "quadrupole_coupling_size_MHz": 80.5, "highest_NQR_line_MHz": 40.3}, "Cu1": {"Vzz_1e21_V_per_m2": 4.45, "asymmetry": 0.37, "Vzz_axis": "along b", "isotope": "63Cu", "quadrupole_coupling_size_MHz": 23.7, "highest_NQR_line_MHz": 12.1}, "Cu2": {"Vzz_1e21_V_per_m2": 1.73, "asymmetry": 0.76, "Vzz_axis": "along b", "isotope": "63Cu", "quadrupole_coupling_size_MHz": 9.19, "highest_NQR_line_MHz": 5.01}, "Cu3": {"Vzz_1e21_V_per_m2": -0.77, "asymmetry": 0.04, "Vzz_axis": "along a", "isotope": "63Cu", "quadrupole_coupling_size_MHz": 4.09, "highest_NQR_line_MHz": 2.05}, "Zn1": {"Vzz_1e21_V_per_m2": 4.4, "asymmetry": 0.74, "isotope": "67Zn", "quadrupole_coupling_size_MHz": 13.0, "highest_NQR_line_MHz": 3.58}, "Zn2": {"Vzz_1e21_V_per_m2": 4.81, "asymmetry": 0.35, "isotope": "67Zn", "quadrupole_coupling_size_MHz": 14.2, "highest_NQR_line_MHz": 4.16}}}, "ground_state": {"method": "r²SCAN", "program": "dft", "energy_above_hull_meV_per_atom": 86, "magnetic_order": "none"}, "notes_on_the_results": {"notes": ["At Cu3, a coarser mesh of k-points changes the gradient by 11%.", "By Löwdin's projections, Cu1's d orbitals hold 9.80 electrons, and dxy + dx²−y² − (dxz + dyz)/2 − dz² is −0.01, with z along the axis of Vzz; Cu2's d orbitals hold 9.80 electrons, and dxy + dx²−y² − (dxz + dyz)/2 − dz² is −0.01, with z along the axis of Vzz; Cu3's d orbitals hold 9.80 electrons, and dxy + dx²−y² − (dxz + dyz)/2 − dz² is +0.02, with z along the axis of Vzz. These counts move charge from anions to cations, so they compare only between sites with like neighbours, and to about 0.03 electron. A positive imbalance makes Vzz more positive, but uneven p orbitals, which aren't counted, often outweigh it.", "At Ba1, Ba2, Zn1 and Zn2, a coarser mesh of k-points may change the gradient by up to a quarter, or by 0.04 × 10²¹ V/m² where it is small."]}, "run_times": {"this_property": ["r²SCAN single point with electric field gradients, 2 runs (12 atoms): 25 s (420 k-points) and 35 s (840 k-points) on 16 vCPUs (Intel Xeon).", "r²SCAN single point (12 atoms, 400 k-points): 1.7 min on 4 vCPUs (Intel Xeon).", "Together these used 23 vCPU-minutes."]}}